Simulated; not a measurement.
{"formula": "FeGa2O4", "space_group": "I4_1/amd", "property": "band gap", "method": {"name": "HSE06, without phonons or spin–orbit coupling", "program": "dft", "known_error": "In our tests on 44 magnetic insulators of 3d metals, HSE06 missed the measured gap, mostly an edge of absorption, by 0.7 eV on average, and was usually too wide."}, "notes": ["Coordinates of k are in the reciprocal axes of the conventional cell.", "The remaining notes are on the crystal's structure and ground state.", "r²SCAN+U can choose the wrong magnetic order, or give one to a crystal that really has none.", "With a U, an order of the d orbitals can distort a crystal far more than it really does."], "caution": "The crystal's structure or ground state is in some doubt; see the notes after the results.", "values": {"band_gap_eV": 1.92, "gap_type": "indirect", "valence_top_at": "zone-boundary point k = (0, 0, 1)", "conduction_bottom_at": "Γ", "least_direct_gap_eV": 2.16, "least_direct_gap_at": "Γ", "sizes_of_the_largest_moments_within_atomic_spheres_μB": {"Fe": 3.35}}, "structure": {"origin_choice": 2, "cell": {"a": 5.885, "c": 8.552}, "sites": [["Fe", "4a", 0, 0.75, 0.125], ["Ga", "8d", 0, 0, 0.5], ["O", "16h", 0, 0.0232, 0.2659]], "relaxed_in": "r²SCAN+U (U = 2.5 eV on Fe)", "starting_structure": "a guess, made by putting other elements into another crystal's structure, and relaxing or resizing it with learned potentials"}, "ground_state": {"method": "r²SCAN+U", "program": "dft", "energy_above_hull_meV_per_atom": 0, "band_gap_eV": 1.32, "magnetic_order": "antiferromagnetic"}, "notes_on_the_results": {"notes": ["The remaining notes are on the crystal's structure and ground state.", "The crystal's relaxation began in space group Fd-3m with 14 atoms in the primitive cell, and didn't keep that symmetry.", "The lowest calculated mixture of competing phases rests on the fitted energy of Fe, with which that metal's compounds are usually off by 0.1 eV for each of its atoms, and seldom by over 0.3. Alloys and other metal-rich compounds of Fe are left out in r²SCAN+U, and one of them might lower the mixture."]}, "run_times": {"this_property": ["HSE06 single point with band energies (14 atoms, 75 k-points, bands at 4 k-points, spin-polarised): 48 s on 16 vCPUs (Intel Xeon)."]}}